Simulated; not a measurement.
{"formula": "La7Co2Ga2", "space_group": "Cmmm", "property": "plasma frequency and Fermi velocity", "method": {"name": "r²SCAN", "program": "The DFT code and BoltzTraP2 26.3.1", "known_error": "In our tests on 28 metals, its plasma frequencies missed the measured ones by 13% in the median and were mostly too high, most of all in the magnets Fe and FeSn, at 1.7 and 2.6 times the measured."}, "notes": ["BoltzTraP2 interpolated the bands from 1967 irreducible k-points. The sums over the Fermi surface are at 300 K, without spin–orbit coupling. The plasma frequency is Drude's, unscreened. All electrons are taken to have one mean free path λ, which isn't calculated. Correlations that make electrons heavier are left out.", "The remaining notes are on the crystal's structure and ground state.", "r²SCAN puts the magnetic metals Cr, Fe and Co too low in energy beside many of their compounds, so one that has been made can seem unstable, most of all where that element is among its competing phases."], "values": {"plasma_frequency_eV": 2.69, "rms_fermi_velocity_1e5_m_per_s": 3.04, "resistivity_times_mean_free_path_1e-16_ohm_m2": 22.4, "lowest_plasma_frequency_eV": 2.42, "highest_plasma_frequency_eV": 2.89, "resistivity_times_mean_free_path_along_best_axis_1e-16_ohm_m2": 19.9, "resistivity_times_mean_free_path_along_worst_axis_1e-16_ohm_m2": 28.2}, "structure": {"cell": {"a": 7.97, "b": 11.526, "c": 6.943}, "sites": [["La", "2a", 0, 0, 0], ["La", "4l", 0, 0.5, 0.2601], ["La", "8m", 0.25, 0.25, 0.2508], ["Co", "4i", 0, 0.2972, 0], ["Ga", "4h", 0.1547, 0, 0.5]], "relaxed_in": "r²SCAN", "starting_structure": "a calculated one from the Alexandria database"}, "ground_state": {"method": "r²SCAN", "program": "dft", "energy_above_hull_meV_per_atom": 116, "magnetic_order": "none"}, "notes_on_the_results": {"notes": ["The plasma frequency is 2.89 eV along a, 2.72 along b and 2.42 along c, with a root mean square of 2.69. On their own k-mesh, these sums have 0.87 states per eV and atom at the Fermi level.", "The resistivity times λ is 19.9 × 10⁻¹⁶ Ω m² along a, 20.7 along b and 28.2 along c, with a harmonic mean of 22.4."]}, "run_times": {"this_property": ["r²SCAN single point with band energies, 10 runs (11 atoms, 144 k-points): from 15 s (bands at 48 k-points) to 95 s (bands at 984 k-points) on 16 vCPUs, summing to 8.3 min.", "BoltzTraP2, band interpolation and Boltzmann transport, 5 runs (11 atoms, 8 bands): from 3 s (48 irreducible k-points) to 29 s (1,967 irreducible k-points) on 4 vCPUs (AMD EPYC), summing to 45 s.", "Together these used 2.3 vCPU-hours."]}}